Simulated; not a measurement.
{"property": "hyperfine couplings of a paramagnetic defect, as ESR and ENDOR would see them", "host": "diamond", "formula": "C", "defect": "an interstitial C next to an interstitial C", "symbol": "C_i–C_i", "charge": 1, "spin_S": "1/2", "method": "Every coupling is calculated by DFT, and not measured, in the plane-wave PAW program VASP 6.6.1 (a patched build), with the tensors as in Szász, Hornos, Marsman and Gali (Phys. Rev. B 88, 075202). Each is under its method's name: the screened hybrid HSE06; DD-PBE0, an unscreened hybrid with a share of 1/ε∞ = 0.173 of exact exchange (with ε∞ from r²SCAN in our DFT code); the meta-GGA r²SCAN; or the GGA PBEsol. With less exact exchange a trapped carrier tends to spread further. The cell has 216 sites, on r²SCAN's lattice from our DFT code, with the Γ point alone, a cutoff of 400 eV and the PAW files C. The starting structure and the spin came from an earlier search over sites, shapes and spins, in r²SCAN and HSE06 in our DFT code. HSE06 relaxed it at that spin, aiming at forces under 0.05 eV/Å. Each method was then made self-consistent at that one structure and spin, from HSE06's orbitals. The contact term includes VASP's perturbative term for the core's polarisation at C, which VASP finds with a GGA's potential in every method. The calculation is scalar-relativistic, with no spin–orbit coupling, and so has no g shift and no orbital term. It has no vibrations either. Nuclear spins, moments and abundances are from EasySpin's table, after Stone (IAEA INDC(NDS)-0658 and 0650).", "lab_check": "For nuclei other than transition-metal guests' own, the method passed its check against 73 measured couplings of 45 centres: HSE06's median error in a coupling's size was 7%, with 65 within 30%. DD-PBE0's was 7%, r²SCAN's 10% and PBEsol's 19%. HSE06's median error in 16 measured quadrupole couplings' sizes was 8%, and 58 of 71 centres had the point group of their source's model. Signs weren't checked, and many of the measured values were read from abstracts or from others' tables. Another 8 measured centres have no finished calculation.", "known_error": "In tests in HSE06 on a few centres, the largest coupling of the atom with the most spin changed by up to 7% in a cell twice as large (5 centres, in SiC, AlN, Si₃N₄ and HfO₂), by up to 3% with a higher cutoff and finer grids (9 centres), and by under 1% when relaxed further (10). In the first two of those tests, weaker couplings changed by up to 11% and 6%. All of those were at the Γ point. For five more centres in smaller cells of InGaZnO₄, In₂O₃ and ZnO, three of them at a mean-value point, the higher cutoff and finer grids changed none by over 4%. In narrower gaps the spin reaches further, and the errors are larger: for Se⁺ in Si, in PBEsol, 512 sites on a mesh changed the nearest Si's coupling by about 20%, and a weaker one by over a factor of two. Each PAW file was tested on a few small radicals or free ions, against all-electron X2C in PySCF in the same functional, with the coupling's operator by our own code. Each isotope below has VASP's error in a for the worst test with s-like spin, and for the worst with pure p or d spin, whose a comes from polarisation alone, where there was such a test. Those errors are percentages of the all-electron HSE06 value, and a positive one lies on the side away from zero. With p or d spin, much of r²SCAN's and PBEsol's difference from HSE06 in a is this error in the core's treatment, so b and the atoms' spins compare the functionals more fairly. The field gradients weren't tested in that way. Quadrupole couplings of B, Zn, Ga, Ge and In may be somewhat off. Searching 61 defects again, with three times the random moves, found a lower state at 7 of their 183 stable charges (4%).", "definitions": "Couplings are for H = S·A·I, with the state's whole spin S, and include the sign of the isotope's magnetic moment. The isotropic part a is the contact term. The axial part b is half of the dipolar principal value of largest size, so an axial tensor has a + 2b along its axis and a − b across it. At g = 2, 28.0 MHz splits a line by 1 mT. Vzz is the electric field gradient's principal value of largest size, and η is |Vxx − Vyy|/|Vzz|. In the methods other than HSE06, b and Vzz are from the principal values whose axes lie nearest to HSE06's. An atom's spin is the net spin, in electrons, of all the space that is nearer to it than to any other atom, so a vacancy's is shared among its neighbours. The parts by angular momentum are those within its PAW sphere, which misses much of a diffuse orbital and can take in some of a neighbour's. Places are in Å from the defect's middle. They and the axes are in the Cartesian frame of the primitive cell below. A small v is a vacancy.", "notes": ["In PBEsol a level is partly filled, or a filled one lies above an empty one, so there the state isn't a gapped ground state at this spin."], "structure_in_HSE06": {"in_words": "One C lies 0.96 Å from a 4-fold site of C, with 3 C at 1.33 to 1.35 Å. One C lies 0.97 Å from a 4-fold site of C, with 3 C at 1.33 to 1.35 Å. Those two atoms are 1.35 Å apart. Of the host's other atoms, these have drawn apart: C–C from 1.54 to 2.41 Å and C–C from 1.54 to 2.41 Å.", "atoms_as_element_x_y_z_spin": ["C 0.00 -0.48 0.48 0.30", "C 0.00 0.48 -0.48 0.30", "C -0.74 0.20 -1.55 0.01", "C -0.74 -1.55 0.20 0.01", "C 0.74 -0.20 1.55 0.01", "C 0.74 1.55 -0.20 0.01", "C -1.63 -0.64 -0.64 0.02", "C 1.63 0.64 0.64 0.02", "C 0.39 -0.53 -2.31 0.03", "C -0.39 0.53 2.31 0.03", "C 0.39 -2.31 -0.53 0.03", "C -0.39 2.31 0.53 0.03"]}, "spin_on_all_atoms_by_element": {"HSE06": {"C": 1.0}, "DD-PBE0": {"C": 1.0}, "r²SCAN": {"C": 1.0}, "PBEsol": {"C": 1.0}}, "isotopes": {"¹³C": {"I": "1/2", "γ/2π_MHz/T": 10.708, "natural_abundance_percent": 1.07, "tests_on_radicals": {"with s-like spin": {"all_electron_a_in_HSE06_MHz": 288, "VASP's_error_percent": {"HSE06": 1, "r²SCAN": 9, "PBEsol": 5}}, "with pure p spin": {"all_electron_a_in_HSE06_MHz": 83.2, "VASP's_error_percent": {"HSE06": 5, "r²SCAN": 40, "PBEsol": 19}}, "VASP's_error_in_b_in_HSE06_percent": 3}}}, "about_the_shells": "No symmetry was imposed on the runs. The approximate point group has those of the crystal's operations that keep the nearby atoms within 0.07 Å (0.2 Å in a flexible network, if its bonds match), and the main spins and their couplings within 15%, in HSE06 or on a mesh if one was run. Spins and tensors are averaged over it, since the supercell and its k-point often have less symmetry than the defect. Where they split like nuclei by more than that, the group found is too low. A shell is the nuclei of one element that lie about as far from the defect's middle and whose principal values match within about 5% of the largest, by symmetry or by chance. Its values are their mean, and its place, neighbours and axis are those of one of them. Only the defect's own atoms, those with the most spin and the most strongly coupled are given, and none that lies nearly as close to the defect's image in the next cell. The values are for one frozen structure, whose spin can be gathered on fewer atoms than ESR finds. A real centre that hops or tunnels between like distortions shows their average, and one on another of the host's sites may differ.", "approximate_point_group": "C2h", "shells": [{"nucleus": "¹³C", "count": 2, "role": "the defect's own and the one with the most spin in HSE06", "place_Å": "0.00 -0.48 0.48", "neighbours": "3 C at 1.33 to 1.35 Å", "spin_on_each_atom": {"HSE06": 0.297, "DD-PBE0": 0.29, "r²SCAN": 0.303, "PBEsol": 0.184}, "spin_in_its_sphere_in_HSE06": {"s": 0.009, "p": 0.192}, "isotropic_a_MHz": {"HSE06": 19.0, "DD-PBE0": 16.6, "r²SCAN": 51.3}, "core's_part_of_a_in_HSE06_MHz": -41.5, "axial_b_MHz": {"HSE06": 36.3, "DD-PBE0": 35.8, "r²SCAN": 39.3, "PBEsol": 22.6}, "principal_values_in_HSE06_MHz": [91.7, -19.5, -15.2], "axis_of_b_in_HSE06": "0.83 -0.40 -0.40"}, {"nucleus": "¹³C", "count": 2, "place_Å": "-1.30 1.34 1.34", "from_the_nearest_atom_with_the_most_spin_Å": 2.4, "neighbours": "4 C at 1.55 to 1.65 Å", "spin_on_each_atom": {"HSE06": 0.015, "DD-PBE0": 0.015, "r²SCAN": 0.015, "PBEsol": 0.012}, "spin_in_its_sphere_in_HSE06": {"s": 0.005, "p": 0.004}, "isotropic_a_MHz": {"HSE06": 40.1, "DD-PBE0": 39.7, "r²SCAN": 40.4, "PBEsol": 28.2}, "core's_part_of_a_in_HSE06_MHz": 0.46, "axial_b_MHz": {"HSE06": 1.4, "DD-PBE0": 1.38, "r²SCAN": 1.35, "PBEsol": 0.97}, "principal_values_in_HSE06_MHz": [42.9, 39.1, 38.3], "axis_of_b_in_HSE06": "-0.26 0.68 0.68"}, {"nucleus": "¹³C", "count": 4, "place_Å": "0.39 -0.53 -2.31", "from_the_nearest_atom_with_the_most_spin_Å": 2.13, "neighbours": "4 C at 1.51 to 1.55 Å", "spin_on_each_atom": {"HSE06": 0.03, "DD-PBE0": 0.03, "r²SCAN": 0.029, "PBEsol": 0.021}, "spin_in_its_sphere_in_HSE06": {"s": 0.005, "p": 0.019}, "isotropic_a_MHz": {"HSE06": 32.0, "DD-PBE0": 31.3, "r²SCAN": 34.4, "PBEsol": 21.2}, "core's_part_of_a_in_HSE06_MHz": -3.39, "axial_b_MHz": {"HSE06": 4.13, "DD-PBE0": 4.11, "r²SCAN": 3.96, "PBEsol": 2.78}, "principal_values_in_HSE06_MHz": [40.2, 28.4, 27.3], "axis_of_b_in_HSE06": "-0.47 0.44 0.77"}, {"nucleus": "¹³C", "count": 2, "place_Å": "1.63 0.64 0.64", "from_the_nearest_atom_with_the_most_spin_Å": 1.98, "neighbours": "4 C at 1.41 to 1.60 Å", "spin_on_each_atom": {"HSE06": 0.021, "DD-PBE0": 0.021, "r²SCAN": 0.021, "PBEsol": 0.017}, "spin_in_its_sphere_in_HSE06": {"s": 0.005, "p": 0.01}, "isotropic_a_MHz": {"HSE06": 33.4, "DD-PBE0": 32.8, "r²SCAN": 34.0, "PBEsol": 21.7}, "core's_part_of_a_in_HSE06_MHz": -1.2, "axial_b_MHz": {"HSE06": 2.62, "DD-PBE0": 2.75, "r²SCAN": 2.76, "PBEsol": 2.0}, "principal_values_in_HSE06_MHz": [38.6, 31.1, 30.4], "axis_of_b_in_HSE06": "0.70 0.51 0.51"}, {"nucleus": "¹³C", "count": 2, "place_Å": "2.42 1.46 1.46", "from_the_nearest_atom_with_the_most_spin_Å": 3.25, "neighbours": "4 C at 1.41 to 1.56 Å", "spin_on_each_atom": {"HSE06": 0.018, "DD-PBE0": 0.018, "r²SCAN": 0.02, "PBEsol": 0.015}, "spin_in_its_sphere_in_HSE06": {"s": 0.002, "p": 0.013}, "isotropic_a_MHz": {"HSE06": 15.1, "DD-PBE0": 15.1, "r²SCAN": 16.9, "PBEsol": 10.9}, "core's_part_of_a_in_HSE06_MHz": -2.51, "axial_b_MHz": {"HSE06": 2.82, "DD-PBE0": 2.92, "r²SCAN": 3.13, "PBEsol": 2.07}, "principal_values_in_HSE06_MHz": [20.7, 12.3, 12.2], "axis_of_b_in_HSE06": "0.68 0.52 0.52"}, {"nucleus": "¹³C", "count": 4, "place_Å": "0.74 1.55 -0.20", "from_the_nearest_atom_with_the_most_spin_Å": 1.33, "neighbours": "4 C at 1.33 to 1.54 Å", "spin_on_each_atom": {"HSE06": 0.008, "DD-PBE0": 0.01, "r²SCAN": 0.006, "PBEsol": 0.011}, "spin_in_its_sphere_in_HSE06": {"s": -0.001, "p": 0.001}, "isotropic_a_MHz": {"HSE06": -11.0, "DD-PBE0": -10.2, "r²SCAN": -9.25, "PBEsol": -5.58}, "core's_part_of_a_in_HSE06_MHz": -0.5, "axial_b_MHz": {"HSE06": -2.16, "DD-PBE0": -2.15, "r²SCAN": -2.26, "PBEsol": -1.46}, "principal_values_in_HSE06_MHz": [-15.4, -11.0, -6.78]}, {"nucleus": "¹³C", "count": 2, "place_Å": "-2.28 0.40 0.40", "from_the_nearest_atom_with_the_most_spin_Å": 2.44, "neighbours": "4 C at 1.52 to 1.65 Å", "spin_on_each_atom": {"HSE06": 0.01, "DD-PBE0": 0.01, "r²SCAN": 0.009, "PBEsol": 0.009}, "spin_in_its_sphere_in_HSE06": {"s": 0.001, "p": 0.004}, "isotropic_a_MHz": {"HSE06": 9.23, "DD-PBE0": 9.24, "r²SCAN": 10.7, "PBEsol": 6.87}, "core's_part_of_a_in_HSE06_MHz": -0.58, "axial_b_MHz": {"HSE06": 1.82, "DD-PBE0": 1.78, "r²SCAN": 1.82, "PBEsol": 1.23}, "principal_values_in_HSE06_MHz": [12.9, 7.64, 7.17], "axis_of_b_in_HSE06": "1.00 -0.02 -0.02"}, {"nucleus": "¹³C", "count": 4, "place_Å": "-1.41 -2.28 1.30", "from_the_nearest_atom_with_the_most_spin_Å": 2.43, "neighbours": "4 C at 1.48 to 1.55 Å", "spin_on_each_atom": {"HSE06": 0.009, "DD-PBE0": 0.009, "r²SCAN": 0.009, "PBEsol": 0.007}, "spin_in_its_sphere_in_HSE06": {"s": 0.001, "p": 0.006}, "isotropic_a_MHz": {"HSE06": 6.78, "DD-PBE0": 6.49, "r²SCAN": 7.24, "PBEsol": 4.11}, "core's_part_of_a_in_HSE06_MHz": -1.06, "axial_b_MHz": {"HSE06": 1.55, "DD-PBE0": 1.55, "r²SCAN": 1.61, "PBEsol": 0.95}, "principal_values_in_HSE06_MHz": [9.87, 5.34, 5.13], "axis_of_b_in_HSE06": "0.54 0.72 -0.43"}], "agreement_between_methods": {"about": "Each is against HSE06. The overlap is 1 − Σ|s − s′|/Σ(|s| + |s′|) over all atoms, and is 1 where their spins are the same. The counts and the mean are over the shells above that have a principal value of 5 MHz or more in HSE06, and the mean is of the changes' sizes, in the principal value whose axis lies nearest to that of HSE06's largest.", "DD-PBE0": {"overlap_of_the_atoms'_spins": 0.99, "shells_with_the_same_sign_of_a": "8 of 8", "same_strongest_shell": true, "mean_change_in_the_largest_principal_value_percent": 2}, "r²SCAN": {"overlap_of_the_atoms'_spins": 0.98, "shells_with_the_same_sign_of_a": "8 of 8", "same_strongest_shell": true, "mean_change_in_the_largest_principal_value_percent": 11}, "PBEsol": {"overlap_of_the_atoms'_spins": 0.71, "shells_with_the_same_sign_of_a": "8 of 8", "same_strongest_shell": true, "mean_change_in_the_largest_principal_value_percent": 35}}, "host_crystal": {"space_group": "Fd-3m", "primitive_cell_Å": ["0.0000 1.7799 -1.7799", "-1.7799 -1.7799 0.0000", "0.0000 1.7799 1.7799"], "supercell_matrix": [[-3, 0, 3], [-3, 0, -3], [-3, -6, -3]], "nearest_image_Å": 10.7}, "run_times": ["a rough start in PBEsol or PBEsol+U, an HSE06 relaxation, and the couplings in HSE06 and then in the three other methods, in VASP (218 atoms): 3,141 s on 16 vCPUs (AMD EPYC)."]}